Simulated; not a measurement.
{"material": "amorphous Ti₅₄Bi₄₆ oxide", "nominal_atomic_percent": {"Bi": 16.61, "O": 63.9, "Ti": 19.49}, "how_its_cells_were_made": "The learned potential PET-MAD-S 1.6 cooled 6 melts of about 97 atoms (starting temperature 3300 to 4100 K) at 72 to 89 K/ps, with its pressure corrected to DFT's, to 45% of their starting temperature, and then to 300 K in a few ps. VASP, in r²SCAN+rVV10 without spin, then relaxed each glass's atoms and volume at 0 K. Springs kept the hot anions from pairing. So fast a quench leaves more disorder than a real glass has, and the composition may really crystallise or unmix.", "cell": "Number 6 of 6. One cell's values scatter about the glass's.", "atoms_in_the_cell": {"Bi": 16, "O": 62, "Ti": 19}, "structure": {"method": "A learned potential's quench, last relaxed in r²SCAN+rVV10 by our DFT code.", "cubic_cell_side_angstrom": 11.116, "positions_angstrom": {"Bi": [[4.45, 4.12, 9.59], [7.69, 5.31, 8.96], [10.97, 10.28, 10.67], [0.09, 6.51, 9.22], [3.85, 10.17, 0.96], [4.23, 5.93, 3.8], [1.43, 3.99, 3.32], [0.25, 9.39, 6.42], [10.31, 1.3, 3.76], [2.79, 1.52, 5.85], [10.22, 4.4, 6.01], [7.66, 10.83, 1.53], [4.59, 9.83, 4.4], [8.06, 9.01, 7.21], [4.08, 2.28, 1.77], [6.34, 0.72, 9.48]], "O": [[0.85, 4.8, 7.51], [7.73, 1.66, 0.66], [9.8, 2.79, 7.24], [9.08, 1.09, 9.45], [6.27, 9.7, 8.91], [1.19, 9.66, 1.18], [5.47, 2.63, 10.73], [10.55, 5.89, 2.06], [5.27, 5.38, 5.79], [3.6, 3.36, 6.6], [9.83, 8.05, 6.5], [3.33, 6.21, 7.59], [3.11, 0.75, 0.02], [5.81, 10.87, 0.31], [2.13, 5.46, 5.03], [6.77, 7.49, 6.24], [5.77, 1.73, 5.54], [9.04, 6.08, 10.75], [9.45, 0.57, 5.55], [4.14, 0.31, 2.73], [8.37, 7.82, 1.86], [5.73, 9.09, 2.74], [1.95, 7.06, 10.04], [7.08, 3.99, 4.9], [6.43, 6.4, 3.51], [7.91, 1.43, 3.57], [1.07, 2.4, 4.82], [3.36, 4.91, 0.2], [5.79, 6.52, 8.5], [6.33, 4.98, 10.71], [4.26, 8.61, 7.73], [7.99, 7.7, 9.06], [4.36, 0.95, 8.56], [2.08, 6.92, 1.87], [4.69, 6.86, 1.59], [2.64, 9.21, 3.55], [9.89, 0.45, 1.17], [10.49, 8.14, 10.57], [2.35, 10.08, 9.42], [0.3, 1.71, 10.29], [6.25, 3.55, 7.8], [0.31, 4.78, 10.64], [3.5, 3.53, 3.57], [6.63, 7.89, 0.12], [8.27, 4.38, 1.87], [8.58, 9.81, 10.94], [8.89, 6.26, 4.36], [10.32, 10.48, 7.88], [1.9, 2.77, 1.53], [10.9, 8.36, 3.48], [2.57, 2.85, 9.71], [1.77, 1.04, 7.56], [1.24, 8.16, 7.82], [4.3, 7.71, 5.12], [10.54, 3.09, 1.13], [8.4, 5.35, 6.7], [8.65, 3.58, 10.58], [6.18, 3.23, 2.27], [4.13, 7.99, 10.34], [6.91, 10.22, 5.1], [9.65, 3.28, 4.0], [7.66, 0.71, 7.27]], "Ti": [[6.33, 7.54, 2.03], [6.98, 3.5, 0.54], [8.61, 7.98, 10.89], [3.17, 6.66, 0.42], [2.74, 0.94, 9.23], [7.4, 0.73, 5.39], [9.57, 1.9, 11.07], [9.81, 4.77, 0.75], [2.44, 4.93, 6.72], [9.44, 1.06, 7.64], [1.18, 3.13, 10.97], [4.84, 7.11, 6.83], [7.74, 3.31, 3.35], [9.65, 7.12, 2.98], [5.85, 8.1, 9.56], [7.33, 5.98, 5.3], [2.77, 8.44, 8.87], [5.6, 3.45, 6.2], [1.38, 8.52, 2.54]]}}, "density": {"method": "The volume that VASP's r²SCAN+rVV10 gave after the learned potential's quench.", "known_error": "It was 4% from the measured density (root mean square) in 45 oxide glasses and dense films.", "g_per_cm3": 6.34}, "thermal_conductivity": {"method": "Calculated by the harmonic theory of Allen and Feldman, in r²SCAN+rVV10 without spin, by our plane-wave PAW DFT code. That relaxed the cell's atoms again at its volume, to 0.003 eV/Å, and found its force constants by perturbation theory, at 500 eV and Γ. They were interpolated to 4×4×4 wavevectors, with the long-ranged forces of the Born charges. A mode's diffusivity sums its couplings to the others by the heat flux, and we gave that sum's delta function a Gaussian's standard deviation of 1 meV, which is four spacings of the lower half of the modes. The modes have Bose–Einstein statistics, and the structure is frozen at every temperature. Anharmonicity, the long free paths of sound waves, any electrons' heat and a film's interfaces are left out.", "known_error": "It usually reads low, and it failed its check on films. For about 55 bulk oxide glasses at room temperature, it gave a median 0.8 of the measured value, and 0.65 to 1.1 for eight in ten. About a quarter of those were measured as diffusivities, which we multiplied by our own heat capacities. For 19 oxide and nitride films the median was 0.8 too, but that range was 0.5 to 1.6, and it predicted the changes between one laboratory's films no better than assuming none. In–Zn and In–Ga–Zn oxides read 0.45 to 0.75, and no oxide of Hf or Zr could be checked. Other temperatures are nearly unchecked, and the cold values can be much lower still, as Si₃N₄'s was at 100 K.", "at_300_k_w_per_m_k": 0.708, "along_x_y_and_z_at_300_k_w_per_m_k": [0.749, 0.667, 0.707], "by_temperature_w_per_m_k": {"100 K": 0.337, "150 K": 0.475, "200 K": 0.578, "250 K": 0.653, "300 K": 0.708, "400 K": 0.776, "500 K": 0.815, "600 K": 0.838}}, "dielectric_response": {"method": "Perturbation theory in r²SCAN+rVV10 by our DFT code, on a shifted 2×2×2 mesh, with the ions' part from the harmonic modes at Γ. One soft mode can dominate that part in a cell.", "known_error": "These weren't themselves checked against measurements. In 356 oxide cells both constants were a median 2% above those of a method in VASP, whose static constant erred by about 25% against measured oxides. That one was 1.6 to 1.8 times too high for five of nine films with much La or Zr, and only 0.4 to 0.6 of the four highest measured constants, those of Nb₂O₅, SrTa₂O₆, LaLuO₃ and a bismuth borate.", "electronic_dielectric_constant": 5.29, "static_dielectric_constant": 26.5, "mean_born_charges_e": {"Bi": 4.32, "O": -2.64, "Ti": 4.98}}, "run_times": ["r²SCAN+rVV10 relaxation, perturbation theory with a field and Allen–Feldman sums in our DFT code (97 atoms): 585 s on 16 vCPUs (AMD EPYC)."]}